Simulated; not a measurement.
{"material": "amorphous B₀.₇Ga₀.₃O₁.₂₉N₀.₁₄ on GaAs", "family": "amorphous insulators on silicon, germanium and other cubic channels", "design": {"channel": "GaAs", "host": "B", "guest": "Ga", "share": 0.3, "nitrogen": 0.1}, "what": "one cell of amorphous B₀.₇Ga₀.₃O₁.₂₉N₀.₁₄", "formula": "Ga16B38N8O69", "method": "Quenched from the melt with the learned potential PET-MAD, which also gave the vibrations, and relaxed with its cell in r²SCAN (our DFT code). The gap with vibrations is from one snapshot, so its difference from the gap at rest is noisy. A gap is at Γ. It passes over one filled level for every 20 anions, and up to as many empty ones that are spread over fewer than ten atoms. The optical permittivity is from r²SCAN in VASP.", "check_against_measurements": {"summary": "This method failed its check, against internal photoemission from one group on 12 channels and photoemission from seven groups on silicon. Between channels, a change in the insulator's conduction edge over the channel's valence edge was 0.68 eV off (root mean square), where 0.5 was allowed and predicting no change gives 0.70. A change of insulator was 0.69 eV off for electrons, against 0.64, and 0.87 for holes, against 0.92. Without silica, both were about twice as far off as predicting no change. Against internal photoemission, the conduction edges of insulators other than silica lay 0.5 eV too low on silicon, on average, and 0.5 eV too high on germanium. Barriers for holes were 0.7 eV too high on average, and Al₂O₃'s and HfO₂'s on silicon 0.9 to 2.3 eV too high. Nine of the alloy channels weren't compared, SiGe among them. The channel's gap, which the barrier for electrons subtracts, is unchecked, as are the density, the permittivity and the bonds.", "properties": {}}, "caveats": ["By our own rule, a cell is partly crystallised if its cations' strongest Bragg peak is over half a perfect crystal's. Glassy ones have 0.15 to 0.4 of it, and some lie between.", "The hybrid's gaps of these glasses can miss those of real films by about 2 eV either way. Silica's is 9.9 eV against a measured 8.9 (Afanas'ev and Stesmans, 2000)."], "quench_ps": 14.7, "partly_crystallised": false, "density_g_cm3": 2.817, "optical_permittivity_zz": 2.589, "gap_ev": {"r2scan": 4.281, "hse06": 5.402, "dielectric_dependent_pbe0": 7.518, "dielectric_dependent_pbe0_with_vibrations": 7.172}, "cations": {"B": {"anions_around": 3.053, "median_bond_angstrom": 1.377}, "Ga": {"anions_around": 4.438, "median_bond_angstrom": 1.901}}, "largest_force_left_ev_angstrom": 0.03, "structure_from_learned_potential": {"lattice_angstrom": [[11.928, 0.0, 0.0], [0.0, 11.928, 0.0], [0.0, 0.0, 11.928]], "sites_fractional": [["O", 0.4516, 0.2298, 0.2832], ["Ga", 0.9503, 0.0115, 0.2561], ["O", 0.7883, 0.4609, 0.7562], ["O", 0.0824, 0.0287, 0.8882], ["Ga", 0.9785, 0.3514, 0.8186], ["N", 0.3364, 0.1253, 0.765], ["B", 0.339, 0.5257, 0.8464], ["O", 0.411, 0.5676, 0.4855], ["B", 0.3927, 0.4551, 0.478], ["O", 0.9069, 0.3259, 0.6713], ["O", 0.9567, 0.8459, 0.8651], ["Ga", 0.0489, 0.9713, 0.7389], ["O", 0.774, 0.0025, 0.8763], ["N", 0.5807, 0.4481, 0.162], ["B", 0.8325, 0.2969, 0.0131], ["Ga", 0.0442, 0.4261, 0.4449], ["N", 0.8363, 0.1796, 0.988], ["O", 0.0426, 0.4527, 0.2709], ["O", 0.8501, 0.3707, 0.9159], ["B", 0.1783, 0.7742, 0.7466], ["O", 0.9354, 0.6167, 0.2153], ["B", 0.2791, 0.4118, 0.6534], ["O", 0.2697, 0.0719, 0.5737], ["Ga", 0.1482, 0.4872, 0.9938], ["O", 0.5417, 0.2528, 0.4628], ["O", 0.7315, 0.447, 0.4687], ["Ga", 0.4862, 0.0852, 0.7477], ["B", 0.3083, 0.0645, 0.1484], ["B", 0.8505, 0.0867, 0.0642], ["O", 0.3805, 0.5247, 0.1835], ["O", 0.7297, 0.2, 0.7981], ["B", 0.1572, 0.0486, 0.2786], ["O", 0.6461, 0.8979, 0.1974], ["B", 0.8298, 0.5761, 0.2027], ["B", 0.8079, 0.1957, 0.3542], ["Ga", 0.6808, 0.12, 0.948], ["O", 0.6865, 0.7316, 0.6143], ["O", 0.683, 0.49, 0.9249], ["B", 0.1798, 0.6078, 0.3909], ["B", 0.1731, 0.4255, 0.7707], ["O", 0.5601, 0.0595, 0.2833], ["Ga", 0.1048, 0.984, 0.0466], ["B", 0.1118, 0.1418, 0.8411], ["B", 0.0819, 0.2172, 0.3644], ["O", 0.5809, 0.2215, 0.0159], ["B", 0.0505, 0.7997, 0.9079], ["O", 0.9181, 0.5128, 0.4465], ["O", 0.2743, 0.7182, 0.719], ["N", 0.0915, 0.446, 0.852], ["B", 0.8529, 0.8878, 0.4169], ["O", 0.4328, 0.7635, 0.4633], ["O", 0.0036, 0.2012, 0.8343], ["O", 0.7907, 0.4977, 0.287], ["O", 0.7874, 0.8486, 0.0672], ["B", 0.8669, 0.9741, 0.5993], ["O", 0.1063, 0.6382, 0.3068], ["B", 0.7582, 0.8053, 0.5739], ["Ga", 0.6808, 0.3046, 0.4781], ["B", 0.431, 0.8646, 0.4082], ["Ga", 0.3764, 0.6296, 0.0606], ["B", 0.4775, 0.1265, 0.241], ["B", 0.7289, 0.9236, 0.1241], ["B", 0.8028, 0.3733, 0.6848], ["O", 0.7084, 0.3181, 0.6417], ["O", 0.1072, 0.6239, 0.0498], ["Ga", 0.9449, 0.1954, 0.5641], ["B", 0.4578, 0.8805, 0.6801], ["O", 0.5571, 0.2083, 0.6937], ["O", 0.9498, 0.0371, 0.0939], ["O", 0.2672, 0.6807, 0.403], ["O", 0.2494, 0.0324, 0.0575], ["O", 0.1125, 0.2693, 0.265], ["B", 0.4935, 0.1753, 0.9601], ["O", 0.8158, 0.3472, 0.1102], ["O", 0.0981, 0.9704, 0.2174], ["O", 0.8043, 0.8903, 0.6439], ["O", 0.7487, 0.0414, 0.1022], ["B", 0.4764, 0.4771, 0.1856], ["B", 0.0272, 0.5717, 0.2614], ["Ga", 0.8053, 0.8539, 0.9154], ["O", 0.4261, 0.3954, 0.3854], ["O", 0.8776, 0.8912, 0.3078], ["N", 0.0385, 0.2706, 0.4616], ["O", 0.7662, 0.6029, 0.1173], ["B", 0.5667, 0.9454, 0.2637], ["O", 0.3881, 0.2165, 0.9445], ["O", 0.7221, 0.2669, 0.3178], ["B", 0.0967, 0.3687, 0.2076], ["O", 0.1306, 0.8576, 0.6838], ["B", 0.3077, 0.1798, 0.8696], ["O", 0.892, 0.9746, 0.4871], ["O", 0.0938, 0.0996, 0.362], ["B", 0.2526, 0.1024, 0.6847], ["O", 0.1277, 0.7418, 0.8463], ["O", 0.4959, 0.8715, 0.3146], ["O", 0.1659, 0.5166, 0.4573], ["Ga", 0.6238, 0.7521, 0.7511], ["N", 0.2914, 0.4508, 0.7684], ["B", 0.7667, 0.4476, 0.8708], ["O", 0.3555, 0.9089, 0.637], ["N", 0.4726, 0.7749, 0.7319], ["B", 0.816, 0.487, 0.4062], ["O", 0.8768, 0.1423, 0.2859], ["O", 0.3711, 0.9567, 0.4442], ["B", 0.37, 0.6689, 0.4512], ["O", 0.4132, 0.6061, 0.8147], ["O", 0.1971, 0.2026, 0.8932], ["N", 0.9223, 0.0613, 0.6683], ["O", 0.519, 0.6573, 0.0307], ["O", 0.3025, 0.5254, 0.9574], ["O", 0.8078, 0.1973, 0.4733], ["O", 0.2718, 0.7411, 0.0708], ["O", 0.1638, 0.3797, 0.6605], ["O", 0.7189, 0.745, 0.8618], ["B", 0.6604, 0.2362, 0.7146], ["B", 0.4733, 0.2883, 0.3803], ["O", 0.3472, 0.3967, 0.5662], ["B", 0.3839, 0.6998, 0.7542], ["B", 0.1634, 0.7211, 0.0514], ["O", 0.4211, 0.087, 0.1463], ["B", 0.3321, 0.9786, 0.5498], ["O", 0.2619, 0.0783, 0.2547], ["O", 0.7894, 0.8045, 0.4625], ["O", 0.5305, 0.0779, 0.8998], ["Ga", 0.6337, 0.5641, 0.0524], ["O", 0.1277, 0.3811, 0.1013], ["O", 0.5421, 0.9586, 0.6831], ["Ga", 0.707, 0.3759, 0.211], ["O", 0.1407, 0.1097, 0.719], ["Ga", 0.8665, 0.116, 0.8196], ["O", 0.0888, 0.8208, 0.0197]]}, "structure_after_r2scan": {"lattice_angstrom": [[11.96, 0.608, 0.155], [0.608, 11.682, -0.173], [0.155, -0.173, 11.606]], "sites_fractional": [["O", 0.4557, 0.2095, 0.2783], ["Ga", 0.966, 0.0253, 0.2608], ["O", 0.7497, 0.4831, 0.7677], ["O", 0.0932, 0.0303, 0.8797], ["Ga", 0.9587, 0.3626, 0.8167], ["N", 0.3493, 0.1066, 0.7638], ["B", 0.3243, 0.5208, 0.8462], ["O", 0.3857, 0.57, 0.4634], ["B", 0.3668, 0.4599, 0.4568], ["O", 0.8823, 0.3352, 0.6792], ["O", 0.9819, 0.8444, 0.827], ["Ga", 0.0647, 0.9708, 0.7257], ["O", 0.7881, 0.0013, 0.8659], ["N", 0.5397, 0.4424, 0.1895], ["B", 0.8217, 0.3009, 0.0154], ["Ga", 0.0533, 0.4371, 0.4892], ["N", 0.8382, 0.1807, 0.9852], ["O", 0.009, 0.4647, 0.2783], ["O", 0.8328, 0.3805, 0.9218], ["B", 0.2089, 0.7698, 0.7239], ["O", 0.8846, 0.633, 0.2533], ["B", 0.2636, 0.43, 0.639], ["O", 0.2951, 0.0618, 0.5642], ["Ga", 0.1267, 0.4921, 0.9927], ["O", 0.5446, 0.2747, 0.4518], ["O", 0.7552, 0.4538, 0.5558], ["Ga", 0.5039, 0.0585, 0.7469], ["B", 0.3188, 0.0505, 0.1424], ["B", 0.8647, 0.0905, 0.0644], ["O", 0.3389, 0.5188, 0.2071], ["O", 0.7225, 0.204, 0.8078], ["B", 0.1666, 0.046, 0.2769], ["O", 0.6883, 0.8726, 0.1738], ["B", 0.7876, 0.5869, 0.2778], ["B", 0.8163, 0.2212, 0.366], ["Ga", 0.6879, 0.1156, 0.9504], ["O", 0.7253, 0.7243, 0.6013], ["O", 0.6604, 0.5042, 0.9557], ["B", 0.1582, 0.6174, 0.377], ["B", 0.1493, 0.4479, 0.7607], ["O", 0.5842, 0.0392, 0.2648], ["Ga", 0.1179, 0.9872, 0.0404], ["B", 0.1174, 0.1443, 0.8337], ["B", 0.0797, 0.2275, 0.3692], ["O", 0.5727, 0.2109, 0.0279], ["B", 0.0729, 0.8056, 0.8863], ["O", 0.9262, 0.5368, 0.5102], ["O", 0.3025, 0.7012, 0.6875], ["N", 0.0679, 0.4565, 0.8469], ["B", 0.8657, 0.8935, 0.4001], ["O", 0.4222, 0.7469, 0.4004], ["O", 0.0063, 0.2092, 0.8255], ["O", 0.7634, 0.5501, 0.3873], ["O", 0.846, 0.8421, 0.0461], ["B", 0.8822, 0.9748, 0.5917], ["O", 0.0688, 0.6517, 0.31], ["B", 0.7817, 0.8072, 0.5612], ["Ga", 0.6754, 0.3216, 0.4976], ["B", 0.4518, 0.8501, 0.3689], ["Ga", 0.3434, 0.6173, 0.0856], ["B", 0.491, 0.1031, 0.2298], ["B", 0.7747, 0.9109, 0.112], ["B", 0.7714, 0.4042, 0.6725], ["O", 0.6771, 0.3261, 0.659], ["O", 0.0733, 0.638, 0.0393], ["Ga", 0.9428, 0.2061, 0.5744], ["B", 0.4793, 0.8427, 0.6678], ["O", 0.5779, 0.166, 0.6746], ["O", 0.9706, 0.054, 0.0966], ["O", 0.2376, 0.6944, 0.3853], ["O", 0.263, 0.0203, 0.049], ["O", 0.1092, 0.2802, 0.2703], ["B", 0.4938, 0.1639, 0.9652], ["O", 0.7978, 0.3423, 0.12], ["O", 0.1153, 0.9646, 0.2174], ["O", 0.8214, 0.8925, 0.6346], ["O", 0.7737, 0.0341, 0.1016], ["B", 0.432, 0.4566, 0.238], ["B", 0.9881, 0.5843, 0.278], ["Ga", 0.8317, 0.8486, 0.8903], ["O", 0.4084, 0.3946, 0.3544], ["O", 0.887, 0.9055, 0.2879], ["N", 0.0344, 0.2805, 0.4729], ["O", 0.7148, 0.5598, 0.1951], ["B", 0.6018, 0.9219, 0.2407], ["O", 0.3854, 0.2074, 0.9483], ["O", 0.7389, 0.3168, 0.3442], ["B", 0.0783, 0.3816, 0.2148], ["O", 0.1583, 0.8549, 0.6605], ["B", 0.3115, 0.1691, 0.8699], ["O", 0.9095, 0.9726, 0.4761], ["O", 0.0955, 0.1051, 0.3607], ["B", 0.2693, 0.0908, 0.6789], ["O", 0.1678, 0.7504, 0.8347], ["O", 0.534, 0.8472, 0.2863], ["O", 0.1672, 0.5178, 0.4354], ["Ga", 0.65, 0.7362, 0.7414], ["N", 0.2686, 0.4599, 0.7589], ["B", 0.7402, 0.462, 0.8838], ["O", 0.3877, 0.8834, 0.6094], ["N", 0.4977, 0.7301, 0.713], ["B", 0.8203, 0.5205, 0.4853], ["O", 0.8801, 0.1626, 0.2871], ["O", 0.405, 0.9518, 0.4203], ["B", 0.3457, 0.6723, 0.4166], ["O", 0.4115, 0.5816, 0.817], ["O", 0.1988, 0.2014, 0.89], ["N", 0.932, 0.0619, 0.6636], ["O", 0.4771, 0.6671, 0.0613], ["O", 0.2831, 0.5225, 0.9592], ["O", 0.8077, 0.2042, 0.4855], ["O", 0.2324, 0.7333, 0.1062], ["O", 0.1435, 0.4197, 0.6373], ["O", 0.7415, 0.7422, 0.8556], ["B", 0.6561, 0.2261, 0.7166], ["B", 0.4765, 0.2829, 0.364], ["O", 0.3358, 0.4004, 0.5498], ["B", 0.4049, 0.6686, 0.7392], ["B", 0.1336, 0.7266, 0.0592], ["O", 0.4322, 0.0598, 0.1402], ["B", 0.3626, 0.9655, 0.5307], ["O", 0.269, 0.0746, 0.2512], ["O", 0.8029, 0.8135, 0.4439], ["O", 0.544, 0.0658, 0.9006], ["Ga", 0.588, 0.5614, 0.0897], ["O", 0.1121, 0.3913, 0.1051], ["O", 0.5608, 0.9141, 0.6929], ["Ga", 0.6864, 0.3969, 0.2183], ["O", 0.1547, 0.1074, 0.7085], ["Ga", 0.8719, 0.122, 0.8193], ["O", 0.0839, 0.8325, 0.0055]]}, "run_times": ["r²SCAN and HSE06 on the channel's crystal in our DFT code (8 atoms): 46 s on 16 vCPUs (Intel Xeon).", "melt, quench and vibrations of the glass with PET-MAD, 6 runs (131 atoms): 2,959 to 3,102 s each on 4 vCPUs (AMD EPYC).", "r²SCAN relaxation of the glass in our DFT code, 6 runs (131 atoms): 230 to 887 s each on 16 vCPUs (AMD EPYC, Intel Xeon).", "levels of the glass in our DFT code, once with HSE06 and twice with dielectric-dependent PBE0, 6 runs (131 atoms): 366 to 806 s each on 16 vCPUs (AMD EPYC, Intel Xeon).", "melt and quench of the insulator on the channel with PET-MAD, 10 runs (267 atoms): 1,077 to 2,590 s each on 16 vCPUs (AMD EPYC).", "r²SCAN relaxation of the stack in our DFT code, 10 runs (267 atoms): 258 to 478 s each on 16 vCPUs (AMD EPYC, Intel Xeon)."]}